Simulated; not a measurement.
{"fragment": "Ta(HI)(NH)", "formula": "TaH2NI", "face": "ε-TaN(10-11)", "about": "Part of a network of reactions for the thermal atomic layer deposition of TaN on itself. The slab was cut from the crystal at rev-vdW-DF2's lattice (a = 5.210, c = 2.913 Å), and is 9.2 Å thick, with its lowest 58% of atoms held and N outermost. In rev-vdW-DF2 it had the lowest surface energy of 12 endings with the film's own formula, of 4 low-index faces that aren't polar, each in its smallest cell. In rev-vdW-DF2's tests of this slab with Cl, CO and an adatom, a finer k-mesh than the energies' moved an energy of adsorption by up to 0.02 eV (0.7%), a wider cell (where the site was the same) by 0.006 eV (0.3%), and more held layers by 0.03 eV (1.1%), where the percentages are of those energies' mean size. Vibrations are taken on a rigid slab, so by the reduced mass the stretch of a bond to one of its N, other than H's, can be a quarter or more too low. The film is taken to be this form of the crystal, though it may grow in another, or be amorphous.", "method": "Plane-wave PAW DFT. rev-vdW-DF2 made the structures and vibrations, from starts that learned potentials proposed, and r²SCAN+rVV10, optB88-vdW and RPBE are single points on those structures. optB88-vdW is close kin to rev-vdW-DF2, so their agreement shows little, and RPBE has no dispersion, so it binds large fragments too weakly. A star marks what is adsorbed. Each fragment is alone in its cell on a clean face, where a film that grows is crowded and rough. Energies are electronic, with no zero-point energy unless they say so. The slab is Ta48N48, with its lowest 56 atoms held, in a cell of 1.12 nm² by 27.5 Å, with a dipole correction. Its k-mesh is 2×2 shifted for structures and 3×3 shifted for energies, which are extrapolated from a Gaussian smearing of 0.2 eV. Each energy had a search for lower electronic states. rev-vdW-DF2's also tested for a magnet, and the other methods have spin only where it found one. Free molecules and solids were relaxed in rev-vdW-DF2 too, in cells and meshes of their own, and each method has one cutoff for them and the slab. Atoms count as bonded within 1.22 times the sum of their covalent radii plus 0.1 Å, and hollows of different stacking aren't told apart. Wavenumbers are with the slab held still, so by the reduced mass the stretch of a bond to one of its atoms is too low, by up to about half where that atom is much the lighter.", "search": "The learned potential PET-MAD relaxed 112 starts, which were made by docking it at random sites. It then tried 64 changes to the lowest. Another learned potential relaxed 144 more starts. DFT relaxed 5 of the proposed structures.", "known_errors": ["Against 9 binding energies of H, O and small molecules on Ru, Rh and Ir, derived from measurements, the mean absolute error was 0.33 eV (29% of the mean size) in rev-vdW-DF2, 0.49 (43%) in r²SCAN+rVV10, 0.33 (29%) in optB88-vdW and 0.29 (25%) in RPBE. In rev-vdW-DF2, all of them were too strong. RPBE's error is mostly that of NH₃ and two alkanes, which it binds too weakly or not at all. In rev-vdW-DF2, 7 differences between them of over 0.2 eV (0.61 on average) were 25% off, and 100% had the right sign. So rev-vdW-DF2 missed our pass mark (0.2 eV and 25%, with differences under 50% off and 85% right in sign). Trends between faces are barely tested. No measured case had a halogen, a precursor or a large ligand, or was on Mo or a compound.", "In all 26 whole reactions that were checked against tabulated enthalpies (of metal halides, carbonyls and RuO₄), all four methods put the way from the gaseous precursor to the film too far uphill, by a mean 1.6 to 1.9 eV a molecule (47% to 57% of the mean size). Their spread doesn't show this error, and how it's shared among the steps is unknown.", "A random 75 early fragments were searched again, about three times as hard and from another seed. In rev-vdW-DF2 that found a state over 0.1 eV lower (3% of a mean formation energy) in 6 of them, by at most 0.8 eV. The larger ones among them had had about 50 to 65 starts on PET-MAD, where later ones have 112."], "first_starts_that_became_something_else_on_PET-MAD": {"Ta(NH)I* + H*": 67, "TaH(NH)I*": 6, "Ta(NH)* + H* + I*": 4, "Ta(NH)* + HI*": 2, "others": 1}, "formation_energy_eV": {"reaction": "Ta(solid) + HI(g) + NH3(g) → Ta(HI)(NH)* + H2(g)", "rev-vdW-DF2": -1.45, "r²SCAN+rVV10": -1.54, "optB88-vdW": -1.64, "RPBE": -0.61, "range": "1.03 eV, 79% of their mean size (0.19 eV without RPBE)", "signs": "agree"}, "in_rev-vdW-DF2": {"bonded": "Ta to 1 N and 4 Ta; N to 2 Ta", "bonds_to_the_slab_Å": {"Ta1–N(s)": [2.04], "Ta1–Ta(s)": [2.75, 2.8, 3.21, 3.31], "N4–Ta(s)": [2.15, 2.35]}, "own_bonds_Å": {"Ta1–I2": 2.8, "I2–H3": 1.76, "Ta1–N4": 2.03, "N4–H5": 1.03}, "bader_charge_e": -0.25, "bader_charges_e": {"Ta1": 1.05, "I2": -0.07, "H3": -0.14, "N4": -1.47, "H5": 0.38}, "work_function_eV": {"clean": 4.28, "with_it": 3.72}, "d_band_centre_of_the_bonded_atoms_when_clean_eV": 0.9, "largest_move_of_a_slab_atom_Å": 0.22, "wavenumbers_cm-1": "18 33 80 110 142 176 254 310 453 465 535 665 759 1465 3331", "poses_and_their_eV_above_it_on_the_structures_mesh": [["Ta to 1 N and 4 Ta; N to 2 Ta", 0.0], ["Ta to 1 N and 4 Ta; N to 2 Ta", 0.14], ["Ta to 2 N and 4 Ta; N to 2 Ta", 0.22], ["Ta to 2 N and 4 Ta; N to 1 Ta", 0.43], ["Ta to 2 N and 4 Ta; I to 1 Ta; N to 1 Ta", 0.44]], "structure_Å": "Ta1 0.00 0.00 1.23; I2 -0.56 -2.07 3.03; H3 0.00 -1.71 4.66; N4 -1.32 1.51 0.93; H5 -2.04 1.82 1.60; Ta(s) 0.97 0.38 -1.32; Ta(s) -2.50 0.36 -0.75; Ta(s) -0.43 -2.15 -0.52; Ta(s) -0.35 2.82 -0.46; N(s) 1.34 -1.12 0.17"}, "run_times": ["a search for a fragment's poses with the learned potential PET-MAD (101 atoms): 738 s on 16 vCPUs (AMD EPYC).", "relaxations with a learned potential, and not DFT (101 atoms): 29 s on one shared H100.", "rev-vdW-DF2 relaxation of a slab, 6 runs (96 to 101 atoms): 72 to 480 s each on 16 vCPUs (AMD EPYC, Intel Xeon).", "rev-vdW-DF2 single point on a slab, with a search for lower electronic states, 3 runs (96 to 101 atoms): 88 to 759 s each on 16 vCPUs (AMD EPYC, Intel Xeon).", "r²SCAN+rVV10 single point on a slab, with a search for lower electronic states, 2 runs (96 to 101 atoms): 280 to 1,767 s each on 16 vCPUs (AMD EPYC, Intel Xeon).", "optB88-vdW single point on a slab, with a search for lower electronic states, 2 runs (96 to 101 atoms): 127 to 165 s each on 16 vCPUs (Intel Xeon).", "RPBE single point on a slab, with a search for lower electronic states, 2 runs (96 to 101 atoms): 103 to 308 s each on 16 vCPUs (Intel Xeon).", "rev-vdW-DF2 force constants of an adsorbate by finite differences in the DFT code (101 atoms): 1,276 s on 16 vCPUs (Intel Xeon)."]}